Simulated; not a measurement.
{"formula": "C8H14O10", "space_group": "P2_1/c", "property": "electric field gradients and quadrupole couplings", "method": {"name": "r²SCAN+rVV10", "program": "dft", "known_error": "In our tests on 74 crystals, 83 quadrupole couplings of various elements lay typically 10% from the measured ones, and within 25% four times in five, though small ones can be far off."}, "notes": ["The gradients are for atoms at rest. Vzz is the tensor's principal value of largest size. A coupling is the size of eQVzz/h, for the isotope's tabulated quadrupole moment Q (Stone, IAEA, INDC(NDS)-0833, 2021). A site's number counts its element's sites in the structure's order.", "Our tests had no ²H. Where water or a CH₃, NH₃ or NH₄ group turns, a measured coupling is an average, and can be far smaller.", "The remaining notes are on the crystal's structure and ground state.", "In a crystal of molecules, the gap in r²SCAN+rVV10 was typically 35 to 45% narrower than by G₀W₀ in our tests."], "caution": "Some of these results are doubtful; see the notes after them.", "values": {"sites": {"C1": {"Vzz_1e21_V_per_m2": 3.92, "asymmetry": 0.75}, "C2": {"Vzz_1e21_V_per_m2": -1.15, "asymmetry": 0.34}, "C3": {"Vzz_1e21_V_per_m2": 0.84, "asymmetry": 0.84}, "C4": {"Vzz_1e21_V_per_m2": 3.95, "asymmetry": 0.74}, "H1": {"Vzz_1e21_V_per_m2": 2.63, "asymmetry": 0.01, "isotope": "2H", "quadrupole_coupling_size_MHz": 0.182, "highest_NQR_line_MHz": 0.137}, "H2": {"Vzz_1e21_V_per_m2": 2.74, "asymmetry": 0.05, "isotope": "2H", "quadrupole_coupling_size_MHz": 0.189, "highest_NQR_line_MHz": 0.144}, "H3": {"Vzz_1e21_V_per_m2": 2.22, "asymmetry": 0.14, "isotope": "2H", "quadrupole_coupling_size_MHz": 0.153, "highest_NQR_line_MHz": 0.12}, "H4": {"Vzz_1e21_V_per_m2": 3.23, "asymmetry": 0.13, "isotope": "2H", "quadrupole_coupling_size_MHz": 0.224, "highest_NQR_line_MHz": 0.175}, "H5": {"Vzz_1e21_V_per_m2": 2.71, "asymmetry": 0.05, "isotope": "2H", "quadrupole_coupling_size_MHz": 0.187, "highest_NQR_line_MHz": 0.143}, "H6": {"Vzz_1e21_V_per_m2": 3.37, "asymmetry": 0.09, "isotope": "2H", "quadrupole_coupling_size_MHz": 0.233, "highest_NQR_line_MHz": 0.18}, "H7": {"Vzz_1e21_V_per_m2": 2.55, "asymmetry": 0.12, "isotope": "2H", "quadrupole_coupling_size_MHz": 0.176, "highest_NQR_line_MHz": 0.137}, "O1": {"Vzz_1e21_V_per_m2": 12.1, "asymmetry": 0.08, "Vzz_axis": "at 47° to the line to its nearest atom, an H", "isotope": "17O", "quadrupole_coupling_size_MHz": 7.51, "highest_NQR_line_MHz": 2.25}, "O2": {"Vzz_1e21_V_per_m2": -14.2, "asymmetry": 0.2, "Vzz_axis": "at 89° to its shortest bond (to C)", "isotope": "17O", "quadrupole_coupling_size_MHz": 8.79, "highest_NQR_line_MHz": 2.62}, "O3": {"Vzz_1e21_V_per_m2": -11.7, "asymmetry": 0.84, "Vzz_axis": "at 89° to the line to its nearest atom, an H", "isotope": "17O", "quadrupole_coupling_size_MHz": 7.23, "highest_NQR_line_MHz": 1.96}, "O4": {"Vzz_1e21_V_per_m2": -14.6, "asymmetry": 0.2, "Vzz_axis": "at 88° to its shortest bond (to C)", "isotope": "17O", "quadrupole_coupling_size_MHz": 9.04, "highest_NQR_line_MHz": 2.69}, "O5": {"Vzz_1e21_V_per_m2": 12.6, "asymmetry": 0.17, "Vzz_axis": "at 44° to the line to its nearest atom, an H", "isotope": "17O", "quadrupole_coupling_size_MHz": 7.8, "highest_NQR_line_MHz": 2.33}}}, "structure": {"cell": {"a": 7.24, "b": 9.16, "c": 8.535, "beta": 110.24}, "sites": [["C", "4e", 0.0534, 0.077, 0.2192], ["C", "4e", 0.0701, 0.5218, 0.4528], ["C", "4e", 0.2129, 0.6408, 0.5467], ["C", "4e", 0.3535, 0.6869, 0.461], ["H", "4e", 0.1503, 0.0751, 0.9375], ["H", "4e", 0.1343, 0.7369, 0.5664], ["H", "4e", 0.1603, 0.0284, 0.4499], ["H", "4e", 0.2355, 0.1743, 0.6567], ["H", "4e", 0.3036, 0.6023, 0.671], ["H", "4e", 0.3363, 0.0207, 0.7035], ["H", "4e", 0.466, 0.1617, 0.542], ["O", "4e", 0.0697, 0.5151, 0.841], ["O", "4e", 0.1327, 0.1968, 0.2426], ["O", "4e", 0.3053, 0.0977, 0.6184], ["O", "4e", 0.3883, 0.6151, 0.3536], ["O", "4e", 0.4387, 0.6873, 0.0157]], "relaxed_in": "r²SCAN+rVV10", "starting_structure": "a measured one from the Crystallography Open Database"}, "ground_state": {"method": "r²SCAN+rVV10", "program": "dft", "energy_above_hull_meV_per_atom": 86, "magnetic_order": "none"}, "notes_on_the_results": {"notes": ["By Löwdin's projections, O2's p orbital along the axis of Vzz holds 1.83 electrons, and the two across it 1.48 each on average; O4's p orbital along the axis of Vzz holds 1.83 electrons, and the two across it 1.49 each on average; O5's p orbital along the axis of Vzz holds 1.36 electrons, and the two across it 1.73 each on average. These counts move charge from anions to cations, so they compare only between sites with like neighbours, and to about 0.03 electron. In our tests such counts followed large changes of a gradient, but not always those of about 10%.", "Where the asymmetry is near 1, Vzz's sign and axis say little.", "The remaining notes are on the crystal's structure and ground state.", "Its volume ends 9% smaller than in the measured structure from which it began. The calculation leaves out thermal and zero-point expansion."]}, "run_times": {"this_property": ["r²SCAN+rVV10 single point with electric field gradients (64 atoms, 72 k-points): 16 s on 16 vCPUs (AMD EPYC).", "r²SCAN+rVV10 single point (64 atoms, 72 k-points): 28 s on 16 vCPUs (AMD EPYC).", "Together these used 12 vCPU-minutes."]}}